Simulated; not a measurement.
{"formula": "AgI", "space_group": "P4/nmm", "property": "electric field gradients and quadrupole couplings", "method": {"name": "r²SCAN+rVV10", "program": "dft", "known_error": "In our tests on 74 crystals, 83 quadrupole couplings of various elements lay typically 10% from the measured ones, and within 25% four times in five, though small ones can be far off."}, "notes": ["The gradients are for atoms at rest. Vzz is the tensor's principal value of largest size. A coupling is the size of eQVzz/h, for the isotope's tabulated quadrupole moment Q (Stone, IAEA, INDC(NDS)-0833, 2021).", "Spin–orbit coupling is left out, which can move the gradients at and beside I. In our tests it moved some heavy elements' by next to nothing, and Bi's in Bi₂Se₃ by over half.", "The remaining notes are on the crystal's structure and ground state.", "r²SCAN+rVV10 puts Cu's and Ag's filled d levels too high, so such a compound's gap is typically 1 to 2 eV too narrow, and can close.", "With spin–orbit coupling a gap in r²SCAN+rVV10 is usually too narrow, so it needn't be nearer the real one than the gap without."], "values": {"sites": {"Ag": {"Vzz_1e21_V_per_m2": -2.04, "asymmetry": 0.0}, "I": {"Vzz_1e21_V_per_m2": 16.6, "asymmetry": 0.0, "Vzz_axis": "along c", "isotope": "127I", "quadrupole_coupling_size_MHz": 277, "highest_NQR_line_MHz": 83.0}}}, "structure": {"origin_choice": 2, "cell": {"a": 4.394, "c": 6.44}, "sites": [["Ag", "2a", 0.75, 0.25, 0], ["I", "2c", 0.25, 0.25, 0.2912]], "relaxed_in": "r²SCAN+rVV10", "starting_structure": "a calculated one from the Materials Project"}, "ground_state": {"method": "r²SCAN+rVV10", "program": "dft", "energy_above_hull_meV_per_atom": 0, "magnetic_order": "none"}, "notes_on_the_results": {"notes": ["By Löwdin's projections, I's p orbital along the axis of Vzz holds 1.75 electrons, and the two across it 1.83 each on average. These counts move charge from anions to cations, so they compare only between sites with like neighbours, and to about 0.03 electron. In our tests an imbalance of under 0.2 electron followed the gradient poorly."]}, "run_times": {"this_property": ["r²SCAN+rVV10 single point with electric field gradients (4 atoms, 294 k-points): 7 s on 4 vCPUs (AMD EPYC).", "r²SCAN+rVV10 single point (4 atoms, 294 k-points): 9 s on 4 vCPUs (AMD EPYC).", "Together these used 64 vCPU-seconds."]}}